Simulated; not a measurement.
{"formula": "BaAl2Te4", "space_group": "P4/nbm", "property": "point defect", "of": {"defect": "Ba vacancy"}, "method": {"name": "r²SCAN+rVV10 supercell at one k-point, searched from several starting structures in PBEsol, corrected for its size, and set against HSE06's band edges", "program": "VASP 6.6.1, with our DFT code for the band edges and the permittivity, and pydefect 0.10.1 for the correction", "known_error": "This sort of defect wasn't checked systematically, but donors' levels deeper than 0.1 eV were 0.4 eV from measured ones on average, and anion vacancies' 0.6 eV, and localised holes were up to 0.8 eV too deep; formation energies were 0.5 eV off for Schottky and Frenkel pairs, nearly all in halides, and a like calculation of neutral oxygen vacancies was 0.8 eV off."}, "notes": ["Charges from +2 to −2 were calculated, in a supercell of 56 atoms whose images lie 13.4 Å apart. There, at one mean-value k-point, away from Γ, VASP relaxed 17 defect structures with PBEsol, and then, with r²SCAN+rVV10, the best at each charge that the defect held. A relaxation stops, often at its first step in the second functional, once it is predicted to gain under 4 meV more in the first or 8 meV in the second, and that gain is counted. One that runs out of steps may have up to 50 meV left. The size correction (after Kumagai and Oba) uses a static permittivity of 8.7 to 10.6 by axis.", "The remaining notes are on the crystal's structure and ground state.", "The gap in r²SCAN+rVV10 is typically 20 to 30% too narrow, by our tests.", "With spin–orbit coupling a gap in r²SCAN+rVV10 is usually too narrow, so it needn't be nearer the real one than the gap without."], "caution": "Some of these results are doubtful; see the notes after them.", "structure": {"origin_choice": 2, "cell": {"a": 8.551, "c": 6.709}, "sites": [["Ba", "2a", 0.25, 0.25, 0], ["Al", "2c", 0.75, 0.25, 0], ["Al", "2d", 0.75, 0.25, 0.5], ["Te", "8m", 0.0821, 0.9179, 0.2513]], "relaxed_in": "r²SCAN+rVV10", "starting_structure": "a measured one from the Crystallography Open Database"}, "values": {"host_band_gap_eV": 2.25, "stable_charges": [0, -1, -2], "transition_levels": [{"charges": "0/-1", "above_valence_band_eV": null, "below_conduction_band_eV": null}, {"charges": "-1/-2", "above_valence_band_eV": 0.71, "below_conduction_band_eV": 1.55}], "formation_energy_with_fermi_level_at_valence_band_top_eV": {"0": 2.16, "-1": 2.41, "-2": 3.12}, "formation_energy_with_fermi_level_in_mid_gap_eV": 0.87, "growth_for_these_energies": {"favours_the_defect": "most", "chemical_potentials_from_elements_at_0_K_eV": {"Ba": -4.78}, "in_equilibrium_with": ["solid Al₂Te₃ from the Materials Project", "solid Al₂Te₅ from the Materials Project"]}, "opposite_growth": {"chemical_potentials_from_elements_at_0_K_eV": {"Ba": -3.16}, "in_equilibrium_with": ["elemental Al", "solid BaTe from the Materials Project"], "adds_to_formation_energy_eV": 1.62}, "unpaired_electrons": {"0": 0, "-1": 1, "-2": 0}}, "ground_state": {"method": "r²SCAN+rVV10", "program": "our DFT code", "energy_above_hull_meV_per_atom": 0, "magnetic_order": "none"}, "notes_on_the_results": {"notes": ["Aligned by the mean electrostatic potential, HSE06's valence-band top lies 0.23 eV below r²SCAN+rVV10's, and its conduction-band bottom 0.10 eV above r²SCAN+rVV10's, whose gap is 1.93 eV with the supercell's settings. These values leave out spin–orbit coupling, which narrows the ground state's gap by 0.24 eV. Unless it is said below, a deep level stays put while those edges move, so its depth changes by that edge's shift.", "The level (0/−1) isn't settled, since if the localised hole comes out too deep, it comes out too near the valence band. The crossing (0/−2) doesn't depend on that, and lies 0.48 eV above the valence-band top. At the level (−1/−2) the hole is localised on a single Te (one with 2 Al and 1 Ba neighbours), though it is at the point of spreading. Its energy is taken from the orbital that it empties, in the distorted cell with that orbital filled, since r²SCAN would spread it out, and moves with the valence-band top from r²SCAN to HSE06. In our tests holes that spread this far over their neighbours came out 0.2 to 0.3 eV too deep in a cell of the usual size.", "At a charge of −2, its 8 nearest Te (at first 3.60 Å away) move about 0.05 Å inwards, and its 4 nearest Al (at first 4.28 Å away) move about 0.05 Å inwards. At a charge of 0, one Te atom nearby moves 1.6 Å, and then has 2 Al at 2.77 Å and 1 Te at 2.88 Å. At a charge of −1 the defect has the localised hole. 47% of its orbital is on one Te, with 24% in all on three more Te, up to 4.4 Å away. The first Te's 2 bonds to Al, of 2.61 Å, lengthen by 0.06 Å, and its bond to Ba, of 3.59 Å, lengthens by 0.14 Å.", "The following capture's numbers are only for information, and aren't settled, since the carrier is loosely trapped, and in GaN such a one's emission came out 0.8 eV too low. At a charge of −1 the defect can capture an electron from the conduction-band bottom, which frees 1.55 eV. The atoms then move, by 4.0 amu^½ Å in mass-weighted distance, and give 0.23 eV to phonons, so the emission peaks at 1.31 eV. Of that relaxation, 0.08 eV is the correction for the cell's size, mostly for the ions' polarisation beyond it. The motion and its forces are only those within the cell. By the forces that set off that motion, the phonons' mean energy is 27 meV, and so the Huang–Rhys factor is 8.6. That makes the band 0.19 eV wide at half its height in the cold, and 0.27 eV at 300 K. The two states' parabolas cross 1.8 eV up, which is the classical barrier to capture without light. Any error in HSE06's gap passes into these energies.", "At a charge of +2 at least one starting structure didn't settle, or rearranged the whole cell, and is left out. At a charge of 0 or above, the vacancy's holes can bond the anions around it in many ways. So further starting structures brought those anions together, or moved one towards the empty site. The most promising new structures, if any, were also relaxed in r²SCAN+rVV10, and count where it finds them clearly lower. A still lower one isn't ruled out.", "These numbers aren't settled, and are only for information. Counted from the valence-band top, the runs put the level (0/−1) at 0.25 eV.", "With the Fermi level less than 0.69 eV below the conduction-band bottom its energy is below zero, so it would form until it had pushed the Fermi level back.", "The charge −1 is stable by only 0.23 eV, which is within this method's error, so it may not be stable at all. Only the nearest neighbours are listed, so longer bonds may be left out."]}, "run_times": {"this_property": ["Our DFT code, r²SCAN single point, 2 runs (14 atoms): 11 s (24 k-points) and 13 s (72 k-points) on 4 vCPUs (AMD EPYC).", "Our DFT code, r²SCAN single point with band energies (14 atoms, 24 k-points, bands at 34 k-points): 9 s on 16 vCPUs (AMD EPYC).", "Our DFT code, r²SCAN single point with band energies, 2 runs (14 atoms): 11 s (54 k-points, bands at 4 k-points) and 12 s (24 k-points, bands at 11 k-points) on 4 vCPUs (AMD EPYC).", "Our DFT code, HSE06 single point with band energies (14 atoms, 36 k-points, bands at 1 k-point): 1.8 min on 16 vCPUs (Intel Xeon).", "Our DFT code, r²SCAN DFPT Γ-point phonons, permittivity and Born charges with their ground state (14 atoms, 36 k-points, further k-points of its own for the field's response): 14 min on 4 vCPUs (AMD EPYC 7R32).", "pydefect, finite-size charge corrections, 16 runs: 2 to 4 s each on 4 vCPUs, summing to 37 s.", "Its runs, timed or not, include those on the perfect crystal, and any on an element, but not those behind its hull of competing phases."]}}